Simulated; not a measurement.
{"formula": "CuAl2Se3S", "space_group": "P1", "property": "magnetic ground state among collinear orders", "method": {"name": "r²SCAN", "program": "dft", "known_error": "On metals with no moment on V to Ni or in an f shell in our tests, it told rightly whether a magnet has a net moment or is an antiferromagnet in 4 of 7, gave moments to 7 of 18 that have no magnetic order, and made weak magnets' moments several times too large. Its competing phases and elements may have used any of our builds. Put on one zero, their energies agreed within 0.13 meV per atom in nine of ten, but about one magnetic run in fifty ended in another state."}, "notes": ["The moments are spins alone, and a site's is that within a sphere whose radius is about 0.4 of its atom's shortest bond.", "A label such as Se1 counts that element's sites, in the structure's order.", "r²SCAN can give a metal moments that are too large, or that the real one lacks, and can choose the wrong order."], "caution": "Some of these results are doubtful; see the notes after them.", "structure": {"cell": {"a": 5.53, "b": 5.585, "c": 6.457, "alpha": 64.5, "beta": 65.75, "gamma": 89.42}, "sites": [["Cu", "1a", 0, 0, 0], ["Al", "1a", 0.5198, 0.491, 0.9896], ["Al", "1a", 0.7601, 0.2415, 0.482], ["Se", "1a", 0.1389, 0.618, 0.2465], ["Se", "1a", 0.3851, 0.378, 0.7296], ["Se", "1a", 0.9004, 0.8618, 0.7318], ["S", "1a", 0.6372, 0.1297, 0.2368]], "relaxed_in": "r²SCAN", "starting_structure": "a calculated one from the Open Quantum Materials Database"}, "values": {"magnetic_order": "ferromagnetic", "kind_of_order_is_decided_in_this_method": true, "net_moment_μB_per_formula_unit": 1.0, "magnetisation_T": 0.072, "site_moments_μB": {"Cu": 0.32, "Se1": 0.13, "Se2": 0.09, "Se3": 0.1, "S": 0.06}, "spin_polarisation_at_fermi_level_percent": -89, "list_of_orders": [{"order": "parallel spins", "energy_meV_per_magnetic_atom": 0}, {"order": "spins opposed in all of the Cu–Cu pairs at 5.53 Å, none at 5.58 Å and all at 6.55 Å", "energy_meV_per_magnetic_atom": 8.5}, {"order": "spins opposed in all of the Cu–Cu pairs at 5.53 Å, all at 5.58 Å and none at 6.55 Å", "energy_meV_per_magnetic_atom": 9.4}, {"order": "spins opposed in all of the Cu–Cu pairs at 5.53 Å, all at 5.58 Å and all at 6.55 Å", "energy_meV_per_magnetic_atom": 10.2}]}, "ground_state": {"method": "r²SCAN", "program": "dft", "energy_above_hull_meV_per_atom": 70}, "notes_on_the_results": {"notes": ["By their coarse meshes of k-points, the list's energies can be several meV off.", "The polarisation is averaged over about 0.1 eV, and is negative since it favours the minority spin.", "This is the lowest state found from ten collinear starts. The list's distances and energies, per Cu, are from rougher runs with fewer k-points, on the structure relaxed from parallel spins. With the two compared states relaxed and with the full k-points, the best other state lies 6.9 meV per Cu higher. The list leaves out further states, from +10.9 up.", "The majority spin has a gap of 3.04 eV, with the Fermi level within 0.05 eV of its lower edge."]}}